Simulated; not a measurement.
{"formula": "Bi4Ta2O11", "space_group": "P-1", "property": "point defect", "of": {"defect": "interstitial Bi"}, "method": {"name": "r²SCAN supercell at one k-point, searched from several starting structures in PBEsol, corrected for its size, and set against HSE06's band edges", "program": "VASP 6.6.1, with our DFT code for the band edges and the permittivity, and pydefect 0.10.1 for the correction", "known_error": "This sort of defect wasn't checked systematically, but donors' levels deeper than 0.1 eV were 0.4 eV from measured ones on average, and anion vacancies' 0.6 eV; formation energies were 0.5 eV off for Schottky and Frenkel pairs, nearly all in halides, and a like calculation of neutral oxygen vacancies was 0.8 eV off."}, "notes": ["Charges from +5 to +1 were calculated, in a supercell of 68 atoms whose images lie 10.1 Å apart. There, at one mean-value k-point, away from Γ, VASP relaxed 19 defect structures with PBEsol, and then, with r²SCAN, the best at each charge that the defect held. A relaxation stops, often at its first step in the second functional, once it is predicted to gain under 4 meV more in the first or 8 meV in the second, and that gain is counted. One that runs out of steps may have up to 50 meV left. The size correction (after Kumagai and Oba) uses a static permittivity of 33 to 89 by axis.", "The band edges are HSE06's, by our DFT code, 4.1 eV apart. Aligned by the mean electrostatic potential, HSE06's valence-band top lies 0.52 eV below r²SCAN's, and its conduction-band bottom 0.25 eV above r²SCAN's, whose gap is 3.29 eV with the supercell's settings. These values leave out spin–orbit coupling, which narrows the ground state's gap by 0.38 eV. Unless it is said below, a deep level stays put while those edges move, so its depth changes by that edge's shift.", "Each charge's spin was chosen in PBEsol, at a k-point that splits degenerate levels, so a higher one may be the true one. Only its likeliest places were calculated, so a lower one may have been missed. Only the nearest neighbours are listed, so longer bonds may be left out.", "The remaining notes are on the crystal's structure and ground state.", "With spin–orbit coupling a gap in r²SCAN is usually too narrow, so it needn't be nearer the real one than the gap without."], "caution": "Some of these results are doubtful; see the notes after them.", "structure": {"cell": {"a": 6.613, "b": 7.668, "c": 9.942, "alpha": 79.01, "beta": 89.57, "gamma": 89.87}, "sites": [["Bi", "2i", 0.0679, 0.0488, 0.3169], ["Bi", "2i", 0.1096, 0.5459, 0.3317], ["Bi", "2i", 0.2491, 0.8732, 0.023], ["Bi", "2i", 0.2644, 0.3749, 0.0196], ["Ta", "2i", 0.4105, 0.2024, 0.6906], ["Ta", "2i", 0.4155, 0.703, 0.6865], ["O", "2i", 0.0408, 0.0875, 0.1049], ["O", "2i", 0.0947, 0.6131, 0.118], ["O", "2i", 0.1316, 0.2576, 0.651], ["O", "2i", 0.1315, 0.6565, 0.673], ["O", "2i", 0.2832, 0.2691, 0.2623], ["O", "2i", 0.2862, 0.8542, 0.2629], ["O", "2i", 0.3428, 0.9464, 0.713], ["O", "2i", 0.3884, 0.1754, 0.8947], ["O", "2i", 0.4123, 0.6335, 0.9014], ["O", "2i", 0.4821, 0.4537, 0.685], ["O", "2i", 0.4941, 0.7823, 0.4998]], "relaxed_in": "r²SCAN", "starting_structure": "a calculated one from the Materials Project"}, "values": {"stable_charges": null, "transition_levels": null, "formation_energy_with_fermi_level_at_valence_band_top_eV": null, "formation_energy_with_fermi_level_in_mid_gap_eV": null}, "ground_state": {"method": "r²SCAN", "program": "our DFT code", "energy_above_hull_meV_per_atom": 0, "magnetic_order": "none"}, "notes_on_the_results": {"notes": ["The defect's levels aren't settled, since at a charge of +3 the whole cell rearranged. Started from the same rearrangement, the perfect supercell gains nothing that matters in PBEsol, so the rearrangement is the defect's own, and reaches too far for this cell.", "The study goes on without counting those runs of the defect, so none of the numbers below is settled. As the Fermi level rises through the gap, the defect's charge goes from +5 to +3, then +1, then 0. (+5/+3) lies 1.06 eV above the valence-band top and 3.00 eV below the conduction-band bottom. It takes more than one electron at once (negative U), and there the charge +4 lies 0.22 eV higher. (+3/+1) lies 2.47 eV above the valence-band top and 1.59 eV below the conduction-band bottom. It takes more than one electron at once (negative U), and there the charge +2 lies 0.13 eV higher. (+1/0) isn't settled: at a charge of 0, its electron might trap itself in so polar a crystal, and no distortion that would trap it was calculated. It isn't known whether the defect can turn negative.", "At a charge of +3, it has 5 O at 2.14 to 2.40 Å, and 2 Bi atoms have moved 0.7 Å away from it. At a charge of +1, it has 6 O at 2.26 to 2.53 Å, and one Bi atom has moved 1.2 Å away from it. At a charge of +5, it has 6 O at 2.04 to 2.34 Å, and one Bi atom has moved 1.5 Å away from it.", "Formation energy, not settled: 3.37 eV with the Fermi level in mid-gap (−4.84 eV at the valence-band top and 6.27 eV or less at the conduction-band bottom), under the conditions of growth that favour the defect most, with a chemical potential, counted from the element at 0 K, of 0.00 eV for Bi, in equilibrium with elemental Bi. Under the conditions that favour it least, it costs 1.63 eV more. Where the energy is below zero, the defect would form until it had moved the Fermi level.", "At a charge of +1 the defect can capture a hole from the valence-band top, which frees 2.34 eV. Its luminescence isn't settled, since its levels aren't, so these numbers are only for information. The atoms then move, by 7.3 amu^½ Å in mass-weighted distance, and give 0.79 eV to phonons, so the emission peaks at 1.55 eV. Of that relaxation, 0.24 eV is the correction for the cell's size, mostly for the ions' polarisation beyond it. The motion and its forces are only those within the cell. By the forces that set off that motion, the phonons' mean energy is 39 meV, and so the Huang–Rhys factor is 20. That makes the band 0.41 eV wide at half its height in the cold, and 0.52 eV at 300 K. The two states' parabolas cross 0.76 eV up, which is the classical barrier to capture without light. Any error in HSE06's gap passes into these energies. This capture is at the level (+2/+1), 2.34 eV above the valence-band top and 1.72 eV below the conduction-band bottom. That isn't among the levels above, since the state at a charge of +2 misses being stable by 0.13 eV where it comes nearest. In that state, with one unpaired electron and 45% of the atoms' spin on one Bi, it has 6 O at 2.25 to 2.53 Å, and one Bi atom has moved 1.1 Å away from it.", "At a charge of +5, +4 and +3 at least one starting structure didn't settle, or rearranged the whole cell, and is left out. At a charge of +5 the correction for the cell's size is 1.7 eV. It takes the charge as a point, and hasn't been tested here at so high a charge, so what rests on that state is less sure than usual.", "These further numbers aren't settled. Another state at a charge of +3 isn't counted, since the whole cell rearranged. If it is counted, then by r²SCAN's own states, at +5, +4, +3, +2 and +1, (+5/+3) lies 0.59 eV above the valence-band top, and (+3/+1) lies 1.12 eV below the conduction-band bottom. The formation energy in mid-gap is then 2.43 eV, under the conditions of growth that favour the defect most. With a calculated band mass of 1.8 free-electron masses, a hydrogen-like model would bind the electron at a charge of 0 by under 0.01 eV.", "The remaining notes are on the crystal's structure and ground state.", "The ground state's band edges weren't searched for again with spin–orbit coupling, so its gap with that may be too wide.", "Without spin–orbit coupling, a wide gap in r²SCAN of an oxide of Bi is typically within about 10% of the measured edge of absorption."]}, "run_times": {"this_property": ["Our DFT code, r²SCAN single point (34 atoms, 18 k-points): 9 s on 16 vCPUs (AMD EPYC).", "Our DFT code, HSE06 single point with band energies (34 atoms, 18 k-points, bands at 2 k-points): 4.4 min on 16 vCPUs (AMD EPYC).", "Our DFT code, r²SCAN single point with band energies (34 atoms, 48 k-points, bands at 4 k-points): 16 s on 16 vCPUs (AMD EPYC).", "Our DFT code, r²SCAN DFPT Γ-point phonons, permittivity and Born charges with their ground state (34 atoms, 18 k-points, further k-points of its own for the field's response): 2.5 min on 16 vCPUs (AMD EPYC).", "pydefect, finite-size charge corrections, 27 runs: 1 to 3 s each on 4 vCPUs, summing to 61 s.", "Its runs, timed or not, include those on the perfect crystal, and any on an element, but not those behind its hull of competing phases."]}}